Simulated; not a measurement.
{"formula": "Cr2Pt9Au", "space_group": "P4/mmm", "property": "Bader charges", "method": {"name": "r²SCAN, with Bader's analysis of the density", "program": "our DFT code", "known_error": "In our tests on over 100 crystals, our DFT code's and VASP's mean charges of an element differed by 0.01 e in the median, and by about 0.3 e at most, in perchlorates, where our DFT code's match a calculation with all the electrons."}, "notes": ["Sites are numbered by element in the order of the structure's list, and are given only where an element's atoms differ by 0.05 e or more.", "A Bader charge is not an oxidation state: in a salt it's usually smaller, and in an alloy it also counts how the atoms share the space.", "Our own script averages the atoms' charges, and gives any maximum of the density on a bond between two like atoms of a non-metal or metalloid to those atoms.", "Electrons between the atoms, as in an electride, count as an atom's unless the density has a maximum there.", "The values leave out spin–orbit coupling.", "The remaining notes are on the crystal's structure and ground state.", "r²SCAN puts the magnetic metals Cr, Fe and Co too low in energy beside many of their compounds, so one that has been made can seem unstable, most of all where that element is among its competing phases.", "r²SCAN can give a metal moments that are too large, or that the real one lacks, and can choose the wrong order."], "values": {"mean_charges_e": {"Cr": 1.21, "Pt": -0.27, "Au": 0.03}, "charges_of_unlike_sites_e": {"Pt1": -0.07, "Pt2": -0.39, "Pt3": -0.34, "Pt4": -0.23}, "mean_basin_volumes_Å3": {"Cr": 9.4, "Pt": 16.4, "Au": 15.7}}, "structure": {"cell": {"a": 3.926, "c": 11.807}, "sites": [["Cr", "2g", 0, 0, 0.334], ["Pt", "1c", 0.5, 0.5, 0], ["Pt", "2e", 0, 0.5, 0.5], ["Pt", "2h", 0.5, 0.5, 0.3375], ["Pt", "4i", 0, 0.5, 0.1753], ["Au", "1a", 0, 0, 0]], "relaxed_in": "r²SCAN", "starting_structure": "a calculated one from the Alexandria database"}, "ground_state": {"method": "r²SCAN", "program": "our DFT code", "energy_above_hull_meV_per_atom": 20, "magnetic_order": "antiferromagnetic"}, "run_times": {"this_property": ["Our DFT code, r²SCAN single point with Bader charges (24 atoms, 294 k-points, spin-polarised): 78 s on 16 vCPUs (AMD EPYC)."]}}